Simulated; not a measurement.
{"formula": "Ba5(BO3)3F", "space_group": "Pnma", "property": "relaxed structure and ground state", "method": {"name": "optB88-vdW", "program": "VASP 6.6.1", "in_general": "The crystal is relaxed with density functional theory in VASP, a plane-wave PAW code, using optB88-vdW, a nonlocal van der Waals functional, with spin. DFT starts from a learned potential's guess (PET-MAD or PET-OMat) where that lies near the starting structure, and from the starting structure too where the guess goes far. A few collinear magnetic orders are tried wherever a moment survives, and the relaxation keeps the starting symmetry unless such an order lowers it. All this is at 0 K, for perfectly ordered crystals, without zero-point energy, spin–orbit coupling or a Hubbard U. VASP gives the energies, forces and stresses, and our own optimiser moves the atoms and the cell, with the stress corrected for the finite cutoff."}, "structure": {"cell": {"a": 7.594, "b": 14.831, "c": 10.324}, "sites": [["Ba", "4c", 0.2116, 0.25, 0.0215], ["Ba", "8d", 0.0273, 0.6102, 0.2516], ["Ba", "8d", 0.2421, 0.1197, 0.3737], ["B", "4c", 0.2191, 0.25, 0.6141], ["B", "8d", 0.1991, 0.0402, 0.0598], ["O", "4c", 0.0632, 0.25, 0.5447], ["O", "4c", 0.2175, 0.25, 0.7494], ["O", "4c", 0.3792, 0.25, 0.5497], ["O", "8d", 0.0897, 0.0882, 0.1431], ["O", "8d", 0.2176, 0.0375, 0.6041], ["O", "8d", 0.2253, 0.0687, 0.9326], ["F", "4c", 0.399, 0.25, 0.2355]], "relaxed_in": "optB88-vdW", "starting_structure": "a measured one from the Crystallography Open Database", "before_relaxation": {"space_group": "Pnma", "cell": {"a": 7.608, "b": 14.83, "c": 10.287}, "sites": [["Ba", "4c", 0.2123, 0.25, 0.0207], ["Ba", "8d", 0.0262, 0.6101, 0.2517], ["Ba", "8d", 0.2441, 0.1195, 0.3737], ["B", "4c", 0.2194, 0.25, 0.6147], ["B", "8d", 0.1996, 0.0407, 0.0597], ["O", "4c", 0.0654, 0.25, 0.5461], ["O", "4c", 0.2187, 0.25, 0.7494], ["O", "4c", 0.3794, 0.25, 0.5507], ["O", "8d", 0.0919, 0.0884, 0.1428], ["O", "8d", 0.2193, 0.0373, 0.6052], ["O", "8d", 0.2265, 0.0685, 0.9336], ["F", "4c", 0.3984, 0.25, 0.2351]]}}, "values": {"volume_Å3_per_atom": 16.15, "density_g_per_cm3": 5.04, "formation_energy_eV_per_atom": -3.162, "band_gap_eV": 4.13, "least_direct_gap_eV": 4.13, "magnetic_order": "none"}, "measured": ["Measured at an unlisted temperature: a = 7.608 Å, b = 14.830 Å and c = 10.287 Å (Rashchenko et al., Journal of Applied Crystallography, 2013; COD 2300387). The relaxed volume is 0.2% larger. In the measured cell, the relaxed fractional coordinates put every atom within 0.03 Å of its measured place."], "notes_on_the_results": {"notes": ["Relaxed Ba₅(BO₃)₃F: space group Pnma, 72 atoms in the primitive cell, 16.15 Å³ per atom, 5.04 g/cm³", "Neighbours: Ba1 has 1 F at 2.63 Å and 7 O at 2.63 to 2.86 Å [1 more F at 3.45 Å]. Ba2 has 9 O at 2.62 to 3.18 Å. Ba3 has 6 O at 2.68 to 2.95 Å and 2 F at 2.68 and 3.43 Å [1 more O at 3.64 Å]. B1 and B2 have 3 O at 1.38 to 1.40 Å. O1, O2 and O3 have 1 B at 1.38 to 1.40 Å and 5 Ba at 2.63 to 3.03 Å. O4 and O6 have 1 B at 1.39 Å and 4 Ba at 2.69 to 3.18 Å. O5 has 1 B at 1.39 Å and 3 Ba (1 at 2.62, 1 at 2.68 and 1 at 2.69 Å). F has 6 Ba (3 at 2.63 to 2.68 and 3 at 3.43 to 3.45 Å). The shortest Ba–B distance is 3.08 Å and Ba–Ba 3.80 Å.", "Formation energy: −3.162 eV per atom, from bcc Ba (space group Im-3m), α-rhombohedral B (space group R-3m), O₂ molecules and F₂ molecules.", "Magnetism: no moments survive from a start with parallel spins.", "Band gap (optB88-vdW): 4.13 eV, direct, at Γ."]}, "run_times": {"this_calculation": ["The learned potential PET-MAD, first guess at the structure, which DFT may not use (72 atoms): 19 s on 4 vCPUs (AMD EPYC).", "VASP, optB88-vdW single point, 2 runs (72 atoms): 16 min (4 k-points, spin-polarised, light settings) and 17 min (16 k-points) on 32 vCPUs.", "The learned potential PET-OMat, finite-difference Hessian to precondition DFT's relaxation (72 atoms): 19 s on 4 vCPUs (AMD EPYC).", "VASP, optB88-vdW relaxation (72 atoms, 4 k-points, 4 steps): 29 min on 32 vCPUs (Intel Xeon).", "VASP, optB88-vdW single point with band energies (72 atoms, 12 k-points, bands at 32 k-points): 41 min on 32 vCPUs (AMD EPYC).", "Together these used 55 vCPU-hours."]}}